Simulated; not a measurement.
{"formula": "Ga2O3", "space_group": "R-3c", "property": "Raman spectrum", "method": {"name": "harmonic modes at Γ, from force constants, Born charges and Raman tensors by perturbation theory in r²SCAN, with Placzek's formula for a powder's areas at 532 nm and 300 K, off resonance", "program": "The DFT code, with our own scripts for the modes, their symmetries and their areas", "known_error": "In our tests on 40 insulators, half of 110 measured Raman lines were met within 1.4%, and nine in ten within 7%; the line of largest area was the one that is measured strongest in 8 of 10 crystals (whose spectra we took from memory), and no efficiency was set against a measured one."}, "notes": ["Strongest means of largest area. Widths aren't calculated, and a narrow line may stand taller.", "The remaining notes are on the crystal's structure and ground state.", "The measured crystal that matches it was made under high pressure, and may be only metastable at normal pressure.", "A real form can lie above another if it is made at high pressure or temperature. DFT can also misrank two forms, as r²SCAN puts rutile above anatase, and hcp Co above bcc.", "The gap in r²SCAN is typically 20 to 30% too narrow, by our tests."], "caution": "Some of these results are doubtful; see the notes after them.", "structure": {"cell": {"a": 4.984, "c": 13.443}, "sites": [["Ga", "12c", 0, 0, 0.1446], ["O", "18e", 0.3036, 0, 0.25]], "relaxed_in": "r²SCAN", "starting_structure": "a measured one from the Crystallography Open Database"}, "values": {"lines_allowed_by_symmetry": 7, "strongest_line_cm-1": 286, "strongest_line_percent_of_area": 27, "strongest_line_efficiency_1e-9_per_cm_per_sr": 11, "total_efficiency_1e-9_per_cm_per_sr": 40, "lines": [{"frequency_cm-1": 217, "symmetry": "A1g", "area_percent_of_strongest": 58, "kinetic_energy_and_motion": "Ga 99%"}, {"frequency_cm-1": 286, "symmetry": "Eg", "area_percent_of_strongest": 100, "kinetic_energy_and_motion": "Ga 75%, O 25%"}, {"frequency_cm-1": 328, "symmetry": "Eg", "area_percent_of_strongest": 12, "kinetic_energy_and_motion": "O 92%"}, {"frequency_cm-1": 429, "symmetry": "Eg", "area_percent_of_strongest": 81, "kinetic_energy_and_motion": "O 82%, Ga 18%; stretches Ga–O"}, {"frequency_cm-1": 567, "symmetry": "A1g", "area_percent_of_strongest": 70, "kinetic_energy_and_motion": "O 99%; stretches Ga–O"}, {"frequency_cm-1": 681, "symmetry": "Eg", "area_percent_of_strongest": 43, "kinetic_energy_and_motion": "O 98%; stretches Ga–O"}], "other_lines_cm-1": [239], "optical_modes_by_where_symmetry_allows_them": {"Raman": "2A1g + 5Eg", "infrared": "2A2u + 4Eu", "neither Raman nor infrared": "2A1u + 3A2g"}, "mean_electronic_permittivity": 4.01}, "measured": ["Measured: electronic permittivity 3.69 (α, corundum)."], "ground_state": {"method": "r²SCAN", "program": "dft", "energy_above_hull_meV_per_atom": 18, "magnetic_order": "none"}, "notes_on_the_results": {"notes": ["Of the 7 lines, 6 are described in full. What is described has about 99% of the area, and takes in every line that has 3% of the strongest one's area or more.", "This crystal's measured lines, matched by symmetry and order, are as quoted by Devamanoharan et al. (PMC11007711).", "The line at 429 cm⁻¹ is 81% as strong as the strongest, so a small error could make them change places.", "A separate calculation of its harmonic spectrum, by frozen waves, found no imaginary mode at its own wavevectors.", "The remaining notes are on the crystal's structure and ground state.", "The crystal lies 18 meV per atom above another structure of this formula, a measured one (COD 2004987) in space group C2/m."]}, "run_times": {"this_property": ["r²SCAN DFPT Γ-point phonons, permittivity and Born charges with their ground state (10 atoms, 98 k-points, 128-point k-mesh for the field's response in a reduced basis): 3.2 min on 4 vCPUs (AMD EPYC 9R45).", "r²SCAN DFPT Raman tensors and χ⁽²⁾ with their ground state (10 atoms, 4×4×4 k-mesh, 8×8×8 k-mesh for the field's response in a reduced basis): 4.0 min on 16 vCPUs (AMD EPYC).", "Together these used 76 vCPU-minutes."]}}